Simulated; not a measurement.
{"title": "Later ligand exchange, on hydroxylated monoclinic HfO₂(-111), with 2.3 terminal OH and 2.3 bridging OH per nm²: first SiCl₄ binds at O–H and loses Cl as HCl; and in this step the grafted group loses Cl as HCl to another O–H", "sort": "later ligand exchange", "process": "Steps of this sort occur in a precursor's half-cycle of atomic layer deposition. These molecules and this surface are one of many combinations that were calculated for comparison, and need not be a working process.", "equation": "O–H* + O–SiCl₃* → (O)₂SiCl₂* + HCl", "notation": "A star marks what is bound to the surface. The atoms before a grafted atom count the surface's hydrogens that its ligands have taken, and it may be bonded to more.", "surface": "hydroxylated monoclinic HfO₂(-111), with 2.3 terminal OH and 2.3 bridging OH per nm², carrying the product of O–H* + SiCl₄ → O–SiCl₃* + HCl. As first prepared, its Si atom was bonded to two O of the face's own", "molecules": ["SiCl₄, silicon tetrachloride", "HCl, hydrogen chloride"], "series": [{"series": "on several surfaces: first SiCl₄ binds at X–H and loses Cl as HCl; and in this step the grafted group loses Cl as HCl to another X–H", "what_changes": "the surface", "here": "hydroxylated monoclinic HfO₂(-111), with 2.3 terminal OH and 2.3 bridging OH per nm²"}, {"series": "on hydroxylated monoclinic HfO₂(-111), with 2.3 terminal OH and 2.3 bridging OH per nm²: first MCl₄ binds at O–H and loses Cl as HCl; and in this step the grafted group loses Cl as HCl to another O–H", "what_changes": "the central atom M", "here": "Si"}, {"series": "on hydroxylated monoclinic HfO₂(-111), with 2.3 terminal OH and 2.3 bridging OH per nm²: first a precursor of Si binds at O–H and loses Cl as HCl; and in this step the grafted group loses Cl as HCl to another O–H", "what_changes": "the rest of the precursor", "here": "SiCl₄"}, {"series": "on hydroxylated monoclinic HfO₂(-111), with 2.3 terminal OH and 2.3 bridging OH per nm²: SiCl₄ loses one Cl after another, the first as it arrives from the gas", "what_changes": "the number of ligands already lost", "here": 1}], "method": {"slab": "The slab was cut from the bulk crystal, with 3 trilayers, of which the lowest is held. Water was split on it, at places that were sought with the learned potential PET-MAD and ranked in r²SCAN+rVV10. Its back has the same ending, which is held too. The cell has r²SCAN+rVV10's own lattice constants. A terminal OH can lean over to bridge two Hf at almost no change of energy, so an adsorbate can move it. On the like face of ZrO₂ every OH is bridging. For this record DFT relaxed all but the 45 held atoms of the slab's 129 (Hf₃₆SiH₁₁O₇₈Cl₃), in a periodic cell of 11.87 by 12.09 Å at 114° (1.31 nm²) that is 25 Å high. Any DFT that went into making the slab beforehand, as for its lattice constants, was done in our DFT code, another plane-wave PAW code.", "dft": "Plane-wave PAW DFT in VASP 6.6.1, with a cutoff of 500 eV, the Γ point alone, Gaussian smearing of 0.01 eV and a dipole correction. Each gas is one molecule in a box, at the same cutoff. The PAW datasets are VASP's Cl_h, H_GW, Hf_sv_GW, O_GW_new and Si, whose projectors are applied in real space on slabs. Structures were converged on r²SCAN+rVV10's own forces, to 0.03 eV/Å unless a doubt says otherwise, by our optimiser, in which a learned potential only chooses the next point. Each energy is then a single point from a fresh start, with its total moment held at a whole number. Where a closed shell on a slab had orbitals that polarise easily, or a narrow gap, a start with opposed moments was tried too, and a triplet if that won, if the gap was narrow or, in r²SCAN+rVV10, if one atom had filled and empty levels close together. A molecule with a small gap was tried at other total moments. Other methods began from r²SCAN+rVV10's moments, and on a slab kept an open shell's total. The lowest state is given, and that search can miss a lower one. The values in HSE06-D3(BJ), rev-vdW-DF2 and RPBE are such single points on r²SCAN+rVV10's structures, and not those methods' own minima or saddles. RPBE has no dispersion term, so can put a state that dispersion binds, as it does a large adsorbed molecule, far too high. Short launches in RPBE start each run, seed its spins, and print the charges of r²SCAN+rVV10's orbitals, which they then hold still. Their energies and forces, of which VASP can warn, aren't used.", "search": "Paths were searched with the potential PET-MAD (PET-MAD-S 1.6, learned from r²SCAN without spin), with D3(BJ) added. From 24 choices of reacting atoms it relaxed 206 poses with the bonds half made, tried to climb from 33 of them to saddles, and drove the bonds from 20 other starts, and found 18 paths, repeats included. The choices were of these sorts: at an OH bonded to two Hf, with that group's own hydrogen; at an O atom bonded to three Hf, with the proton of a neighbour, an OH bonded to two Hf; with the proton of an OH bonded to two Hf, the Si keeping the bonds that it has; with the proton of an OH bonded to one Hf, the Si keeping the bonds that it has. A second learned potential made 167 further searches for saddles. 5 of the lowest paths were then tried in DFT. The record gives one that runs downhill from the gas if there is one, and otherwise the lowest, preferring those without side reactions. Each saddle has a negative curvature in DFT, and was followed down on both sides. A lower path, or another reaction altogether, may exist.", "zero_point_terms": "They are harmonic, from the vibrations of 10 atoms at and around the reacting bonds, with all the others held. Each is for r²SCAN+rVV10's own states, and needn't suit a method whose value is between others. DFT's are from central differences of 0.03 Å, which soften the turning of an X–H, so that a free H₂'s or HF's reads up to about 200i cm⁻¹. "}, "known_errors": ["This sort of step missed our check against measurements. Against 4 measured apparent activation energies, of silanes with silica's OH and of water with Al–CH₃, with zero-point terms added, r²SCAN+rVV10 was off by 0.27 eV on average (31% of their mean size), and too low in 2. On the same structures the error was 0.26 eV (30%) in HSE06-D3(BJ), 0.28 eV (33%) in rev-vdW-DF2, 0.48 eV (56%) in RPBE. Of 5 differences over 0.3 eV between those cases, r²SCAN+rVV10 had the right sign in 3, and was off by 0.45 eV (55%) on average. One reference was measured in supercritical CO₂, and one is our slope through two measured rates. No barrier of a metal precursor, or on a nitride, was checked. As a rough test of energies, one molecule's ligand exchanges in r²SCAN+rVV10 released this share of a whole cycle's measured heat, which includes the film's condensation: 72% for Al₂O₃. These checks, and any counts of repeated searches, are from calculations in our DFT code, another code. On our DFT code's structures for 81 cases, VASP's barriers and energies differed from that code's by a mean 0.016 eV in r²SCAN+rVV10 (1.4% of their mean size), by 0.009 eV or less in HSE06-D3(BJ) and RPBE (under 1%), and by 0.031 eV in rev-vdW-DF2 (3%). In the 38 quickest of 64 cases that were repeated whole, r²SCAN+rVV10's values differed by a median 0.013 eV (1%). But three of those searches ended with another path or site, and had values up to fourfold, or 1.5 eV, apart.", "In 97 random steps of this kind, searched with one potential, a second search with twice the tries found a path more than 0.1 eV lower, or one with no barrier, in 16, where barriers averaged 0.9 eV. Three slower ones hadn't ended, and neither search can find a mechanism that wasn't among its routes.", "In our DFT code, a finer k-mesh moved barriers and reaction energies by under 0.01 eV on average (under 1%), and by 0.17 eV at most.", "Energies are electronic ones, extrapolated to no smearing, with no zero-point, thermal or entropy terms and no spin–orbit coupling. They hold for this slab and coverage, and the slab's size wasn't varied for this case."], "doubts": ["Some of these results are doubtful; see the notes after them."], "reacting_bonds": {"site_and_mechanism": "with the proton of an OH bonded to two Hf, the Si keeping the bonds that it has", "bonds_to_form": ["H119–Cl127"], "bonds_to_break": ["O116–H119", "Si126–Cl127"], "bonds_free_to_break_or_stay": ["Hf107–Cl127"]}, "outcome": "Two saddles were found on the path. The path's largest rise is from intermediate 2 to the products apart.", "values": [{"quantity": "barrier", "definition": "The energy of saddle 2 less that of intermediate 2. It's the path's largest rise from a minimum to a later saddle.", "eV": {"r²SCAN+rVV10": 1.29, "HSE06-D3(BJ)": 1.3, "rev-vdW-DF2": 1.13, "RPBE": 0.86}, "agreement": "The slab's 3 methods with dispersion span 0.17 eV, or 13% of r²SCAN+rVV10's value.", "zero_point_term_to_add_eV": {"r²SCAN+rVV10": -0.1}}, {"quantity": "reverse barrier, out of an earlier well", "definition": "The energy of saddle 1 less that of intermediate 2. It's the largest such rise on the way back from the path's end. Intermediate 2 comes before the step's own change is complete, and from the path's end back to it the largest rise is only 0.13 eV in r²SCAN+rVV10.", "eV": {"r²SCAN+rVV10": 0.52, "HSE06-D3(BJ)": 0.52, "rev-vdW-DF2": 0.42, "RPBE": 0.42}, "agreement": "The slab's 3 methods with dispersion span 0.10 eV, or 19% of r²SCAN+rVV10's value.", "zero_point_term_to_add_eV": {"r²SCAN+rVV10": -0.01}}, {"quantity": "largest rise", "definition": "Each method's own largest rise from one state to a later one, between the reactants and the products, among the states that it calculated. In r²SCAN+rVV10 it's from intermediate 2 to the products apart.", "eV": {"r²SCAN+rVV10": 1.64, "HSE06-D3(BJ)": 1.67, "rev-vdW-DF2": 1.42, "RPBE": 0.86}, "agreement": "The slab's 3 methods with dispersion span 0.25 eV, or 15% of r²SCAN+rVV10's value.", "zero_point_term_to_add_eV": {"r²SCAN+rVV10": -0.14}}, {"quantity": "reaction energy", "definition": "The energy of the products apart less that of the surface before the step. It's negative where the step releases energy. The surface after was relaxed from this path's end, and may not be in its lowest form.", "eV": {"r²SCAN+rVV10": 1.42, "HSE06-D3(BJ)": 1.43, "rev-vdW-DF2": 1.32, "RPBE": 0.65}, "agreement": "The slab's 3 methods with dispersion agree on the sign, and span 0.11 eV, or 8% of r²SCAN+rVV10's value. RPBE, without dispersion, has the same sign as r²SCAN+rVV10.", "zero_point_term_to_add_eV": {"r²SCAN+rVV10": -0.12}}, {"quantity": "reaction energy to the lowest product found", "definition": "The same equation's energy, to the lowest product of a separate search over sites and conformers, which a learned potential proposed and DFT relaxed. No path to that product was calculated. This case's series take this value. Its route or site, before it relaxed: with the Si set on two O of the face's, in a search over the places beside its anchor.", "eV": {"r²SCAN+rVV10": 0.82, "HSE06-D3(BJ)": 0.84, "rev-vdW-DF2": 0.7, "RPBE": -0.06}, "agreement": "The slab's 3 methods with dispersion agree on the sign, and span 0.14 eV, or 17% of r²SCAN+rVV10's value. RPBE, without dispersion, has the opposite sign to r²SCAN+rVV10."}, {"quantity": "reaction energy before anything leaves", "definition": "The energy of the path's end less that of the surface before the step.", "eV": {"r²SCAN+rVV10": 0.93, "HSE06-D3(BJ)": 0.95, "rev-vdW-DF2": 0.91, "RPBE": 0.72}, "agreement": "The slab's 3 methods with dispersion agree on the sign, and span 0.04 eV, or 4% of r²SCAN+rVV10's value. RPBE, without dispersion, has the same sign as r²SCAN+rVV10.", "zero_point_term_to_add_eV": {"r²SCAN+rVV10": -0.08}}, {"quantity": "desorption energy of what leaves", "definition": "The energy of the products apart less that of the path's end. It includes the surface's relaxation afterwards, and no barrier to it was searched for.", "eV": {"r²SCAN+rVV10": 0.49, "HSE06-D3(BJ)": 0.48, "rev-vdW-DF2": 0.41, "RPBE": -0.07}, "agreement": "The slab's 3 methods with dispersion agree on the sign, and span 0.08 eV, or 16% of r²SCAN+rVV10's value. RPBE, without dispersion, has the opposite sign to r²SCAN+rVV10.", "zero_point_term_to_add_eV": {"r²SCAN+rVV10": -0.04}}], "rate_constants": {"about": "log₁₀ of rates in s⁻¹ over one saddle at one site, by harmonic transition-state theory. Each takes its method's energies, and r²SCAN+rVV10's quantum vibrations of the atoms that the zero-point terms cover, with those under 50 cm⁻¹ raised to that. The spread is that of the methods with dispersion. It isn't the whole error, since tunnelling, other paths, anharmonic motion and the other atoms' entropy are left out. None is given where a barrier is too low for the theory, or from a molecule that the method binds by under 3kT. They haven't been checked against measurements, and aren't rates of growth or etching.", "tables": [{"of": "From intermediate 2 over saddle 2. The products lie above this saddle, so the whole step can be far slower.", "rates": [{"celsius": 100, "log10_per_second": {"r²SCAN+rVV10": -2.8, "HSE06-D3(BJ)": -3.1, "rev-vdW-DF2": -0.7, "RPBE": 2.9}, "spread_in_decades": 2.4}, {"celsius": 200, "log10_per_second": {"r²SCAN+rVV10": 0.7, "HSE06-D3(BJ)": 0.5, "rev-vdW-DF2": 2.4, "RPBE": 5.2}, "spread_in_decades": 1.9}, {"celsius": 300, "log10_per_second": {"r²SCAN+rVV10": 3.0, "HSE06-D3(BJ)": 2.8, "rev-vdW-DF2": 4.4, "RPBE": 6.7}, "spread_in_decades": 1.6}, {"celsius": 400, "log10_per_second": {"r²SCAN+rVV10": 4.6, "HSE06-D3(BJ)": 4.5, "rev-vdW-DF2": 5.8, "RPBE": 7.8}, "spread_in_decades": 1.3}]}, {"of": "Backwards from intermediate 2 over saddle 1.", "rates": [{"celsius": 100, "log10_per_second": {"r²SCAN+rVV10": 5.3, "HSE06-D3(BJ)": 5.4, "rev-vdW-DF2": 6.6, "RPBE": 6.7}, "spread_in_decades": 1.3}, {"celsius": 200, "log10_per_second": {"r²SCAN+rVV10": 6.8, "HSE06-D3(BJ)": 6.9, "rev-vdW-DF2": 7.8, "RPBE": 7.9}, "spread_in_decades": 1.0}, {"celsius": 300, "log10_per_second": {"r²SCAN+rVV10": 7.8, "HSE06-D3(BJ)": 7.8, "rev-vdW-DF2": 8.6, "RPBE": 8.7}, "spread_in_decades": 0.8}, {"celsius": 400, "log10_per_second": {"r²SCAN+rVV10": 8.5, "HSE06-D3(BJ)": 8.5, "rev-vdW-DF2": 9.2, "RPBE": 9.3}, "spread_in_decades": 0.7}]}]}, "notes": ["This or another case's search met a form of the surface 0.10 eV below the one that it began from, and energies count from the lower. A state that doesn't share that form may be too high by about as much.", "Where two minima follow each other on the path, the saddle between them wasn't located. They can differ in conformation or in bonding.", "HSE06-D3(BJ)'s exact exchange is on VASP's coarser grid (PRECFOCK = Fast). "], "states": {"about": "All of these are r²SCAN+rVV10's, unless a key names another method. An atom's number is its place in the cell, and a bonded neighbour is any atom within about 1.3 times the sum of the covalent radii, which at a saddle can be a mere contact. Energies count from the surface before the step, with any arriving gas far away. An imaginary wavenumber is from DFT's curvature along a direction that the optimiser's model gave, so its size is roughly a lower limit. Stiff vibrations are the harmonic ones above 1300 cm⁻¹, of the atoms around the reacting bonds alone. A slab's gap and edges are those of the whole thin slab at its k-points, surface states and underside included, so they aren't the material's own. Where a molecule has no bound empty level, its LUMO is a state of its box. The dipole is the whole cell's, and is positive where its positive end is on top. Bader's charges are from VASP's smooth valence density, in basins that critic2 found, and in tests lay up to 0.23 e from those of our DFT code (about 6% of Si's, and 10% of H's). ", "in_order": [{"state": "the surface before the step", "is": "a minimum", "energy_eV": 0.0, "lengths_Å": {"H119–Cl127": 2.82, "O116–H119": 0.96, "Si126–Cl127": 2.2, "Hf107–Cl127": 2.66}, "stiff_vibrations_per_cm": [3805], "bonded_neighbours_Å": {"Hf107": "O83 2.03, O96 2.06, O85 2.16, O114 2.16, O116 2.17, O109 2.27, Cl127 2.66", "O116": "H119 0.96, Hf91 2.12, Hf107 2.17", "H119": "O116 0.96", "Si126": "O121 1.62, O109 1.81, Cl129 2.12, Cl128 2.16, Cl127 2.20", "Cl127": "Si126 2.20, Hf107 2.66"}, "bader_charges_e": {"Hf107": 2.65, "O116": -1.32, "H119": 0.65, "Si126": 3.0, "Cl127": -0.71}, "gap_eV": {"r²SCAN+rVV10": 4.71, "HSE06-D3(BJ)": 5.77}, "band_edges_from_the_vacuum_eV": {"r²SCAN+rVV10": {"highest_filled": -7.48, "lowest_empty": -2.77}, "HSE06-D3(BJ)": {"highest_filled": -8.16, "lowest_empty": -2.39}}, "dipole_e_Å": -0.42}, {"state": "the path's start", "is": "a minimum", "energy_eV": 0.0, "lengths_Å": {"H119–Cl127": 2.83, "O116–H119": 0.96, "Si126–Cl127": 2.2, "Hf107–Cl127": 2.66}}, {"state": "saddle 1", "is": "a saddle", "energy_eV": 0.3, "lengths_Å": {"H119–Cl127": 2.57, "O116–H119": 0.96, "Si126–Cl127": 2.89, "Hf107–Cl127": 2.5}, "angles_deg": {"O116–H119–Cl127": 100, "Si126–Cl127–H119": 87, "Hf107–Cl127–H119": 66}, "stiff_vibrations_per_cm": [3830], "bonded_neighbours_Å": {"Hf107": "O96 2.05, O83 2.10, O114 2.14, O116 2.18, O85 2.21, O109 2.25, Cl127 2.50", "O116": "H119 0.96, Hf91 2.07, Hf107 2.18", "H119": "O116 0.96", "Si126": "O121 1.61, O109 1.69, Cl129 2.05, Cl128 2.11", "Cl127": "Hf107 2.50"}, "bader_charges_e": {"Hf107": 2.65, "O116": -1.34, "H119": 0.68, "Si126": 3.01, "Cl127": -0.68}, "gap_eV": {"r²SCAN+rVV10": 4.74, "HSE06-D3(BJ)": 5.73}, "dipole_e_Å": -0.3}, {"state": "intermediate 1", "is": "a minimum", "energy_eV": 0.14, "lengths_Å": {"H119–Cl127": 2.37, "O116–H119": 0.96, "Si126–Cl127": 3.62, "Hf107–Cl127": 2.54}, "other_bonds_since_the_reactants": "Hf100–O109 parted"}, {"state": "intermediate 2", "is": "a minimum", "energy_eV": -0.22, "lengths_Å": {"H119–Cl127": 1.9, "O116–H119": 1.0, "Si126–Cl127": 5.6, "Hf107–Cl127": 3.9}, "stiff_vibrations_per_cm": [3079], "bonded_neighbours_Å": {"Hf107": "O96 1.98, O83 2.01, O116 2.10, O85 2.15, O114 2.17, O109 2.38, Cl129 2.98", "O116": "H119 1.00, Hf107 2.10, Hf91 2.12", "H119": "O116 1.00", "Si126": "O121 1.59, O109 1.64, Cl128 2.02, Cl129 2.07, Hf97 2.92", "Cl127": "Hf98 2.55"}, "bader_charges_e": {"Hf107": 2.63, "O116": -1.32, "H119": 0.65, "Si126": 3.06, "Cl127": -0.69}, "gap_eV": {"r²SCAN+rVV10": 4.41, "HSE06-D3(BJ)": 5.48}, "dipole_e_Å": -0.13, "other_bonds_since_the_reactants": "Hf98–Cl127 and Hf107–Cl129 formed, and Hf100–Cl128 parted"}, {"state": "saddle 2", "is": "a saddle", "energy_eV": 1.07, "lengths_Å": {"H119–Cl127": 1.29, "O116–H119": 2.57, "Si126–Cl127": 5.4, "Hf107–Cl127": 4.0}, "angles_deg": {"O116–H119–Cl127": 161, "Si126–Cl127–H119": 49, "Hf107–Cl127–H119": 42}, "stiff_vibrations_per_cm": [2808], "bonded_neighbours_Å": {"Hf107": "O116 1.98, O83 2.00, O96 2.03, O114 2.20, O85 2.25, O109 2.38, Cl129 3.06", "O116": "Hf107 1.98, Hf91 1.99", "H119": "Cl127 1.29", "Si126": "O121 1.59, O109 1.64, Cl128 2.02, Cl129 2.06, Hf97 2.91", "Cl127": "H119 1.29"}, "bader_charges_e": {"Hf107": 2.6, "O116": -1.22, "H119": 0.34, "Si126": 3.06, "Cl127": -0.34}, "gap_eV": {"r²SCAN+rVV10": 4.79, "HSE06-D3(BJ)": 5.88}, "dipole_e_Å": -0.03, "other_bonds_since_the_reactants": "Hf107–Cl129 formed, and Hf100–Cl128 parted"}, {"state": "the path's end", "is": "a minimum", "energy_eV": 0.93, "lengths_Å": {"H119–Cl127": 1.29, "O116–H119": 3.73, "Si126–Cl127": 6.08, "Hf107–Cl127": 4.39}, "stiff_vibrations_per_cm": [2899], "bonded_neighbours_Å": {"Hf107": "O116 1.97, O83 1.99, O96 2.04, O114 2.21, O85 2.27, O109 2.38, Cl129 3.04", "O116": "Hf107 1.97, Hf91 1.97", "H119": "Cl127 1.29", "Si126": "O121 1.59, O109 1.64, Cl128 2.02, Cl129 2.07, Hf97 2.91", "Cl127": "H119 1.29, Hf102 2.95"}, "bader_charges_e": {"Hf107": 2.6, "O116": -1.21, "H119": 0.33, "Si126": 3.06, "Cl127": -0.3}, "gap_eV": {"r²SCAN+rVV10": 4.74, "HSE06-D3(BJ)": 5.84}, "dipole_e_Å": 0.14, "other_bonds_since_the_reactants": "Hf102–Cl127 and Hf107–Cl129 formed, and Hf100–Cl128 parted"}, {"state": "the surface after the step", "is": "a minimum", "bonded_neighbours_Å": {"Hf107": "O116 1.97, O83 2.00, O96 2.03, O114 2.22, O85 2.28, O109 2.39, Cl129 3.00", "O116": "Hf107 1.97, Hf91 1.97", "Si126": "O121 1.59, O109 1.64, Cl128 2.02, Cl129 2.06, Hf97 2.91"}, "bader_charges_e": {"Hf107": 2.6, "O116": -1.2, "Si126": 3.06}, "gap_eV": {"r²SCAN+rVV10": 4.76, "HSE06-D3(BJ)": 5.85}, "band_edges_from_the_vacuum_eV": {"r²SCAN+rVV10": {"highest_filled": -6.91, "lowest_empty": -2.15}, "HSE06-D3(BJ)": {"highest_filled": -7.64, "lowest_empty": -1.79}}, "dipole_e_Å": 0.02, "other_bonds_since_the_reactants": "Hf107–Cl129 formed, and Hf100–Cl128 parted"}, {"state": "the leaving gas", "is": "a molecule of HCl", "lengths_Å": {"H119–Cl127": 1.28}, "stiff_vibrations_per_cm": [2974], "bonded_neighbours_Å": {"H119": "Cl127 1.28", "Cl127": "H119 1.28"}, "bader_charges_e": {"H119": 0.3, "Cl127": -0.3}, "homo_lumo_gap_eV": {"r²SCAN+rVV10": 7.79, "HSE06-D3(BJ)": 8.3}}]}, "structures": {"about": "Positions in Å of the reacting groups and the atoms that hold them, with the vacuum along +z. The slab is periodic in its plane, so two bonded atoms may be printed a cell apart. The minima and saddles are r²SCAN+rVV10's.", "the path's start": "O83 0.37 9.99 13.64; O85 -2.36 10.86 13.96; Hf91 2.14 9.03 14.48; O96 0.78 12.51 15.14; Hf97 -3.65 9.31 14.74; Hf102 -0.44 14.30 14.81; Hf107 -0.57 10.95 15.16; O109 -1.57 8.97 15.64; O114 -1.67 12.78 15.48; O116 1.14 9.98 16.09; H119 1.07 9.53 16.94; O121 -3.70 8.69 16.71; Si126 -2.20 8.79 17.32; Cl127 -1.35 10.78 17.70; Cl128 -0.84 7.12 17.55; Cl129 -2.76 8.65 19.37", "saddle 1": "O83 0.35 9.93 13.68; O85 -2.37 10.84 13.98; Hf91 2.12 9.02 14.48; O96 0.78 12.54 15.10; Hf97 -3.67 9.32 14.75; Hf102 -0.44 14.31 14.79; Hf107 -0.56 11.00 15.24; O109 -1.60 9.09 15.81; O114 -1.69 12.81 15.44; O116 1.20 10.00 16.06; H119 1.26 9.90 17.01; O121 -3.77 8.54 16.71; Si126 -2.28 8.68 17.30; Cl127 -0.86 11.17 17.72; Cl128 -1.05 6.99 17.61; Cl129 -2.61 9.13 19.27", "saddle 2": "O83 0.34 9.96 13.59; O85 -2.38 10.83 13.99; Hf91 2.05 9.11 14.62; O96 0.80 12.54 15.02; Hf97 -3.71 9.32 14.69; Hf102 -0.43 14.30 14.83; Hf107 -0.45 10.95 15.14; O109 -1.49 8.86 15.62; O114 -1.65 12.76 15.52; O116 1.06 10.06 16.06; H119 1.12 12.09 17.64; O121 -3.72 8.82 16.76; Si126 -2.17 8.85 17.11; Cl127 0.81 13.23 18.18; Cl128 -1.44 7.30 18.20; Cl129 -1.60 10.63 17.96", "the path's end": "O83 0.36 10.01 13.58; O85 -2.38 10.83 13.98; Hf91 2.05 9.11 14.61; O96 0.81 12.56 15.13; Hf97 -3.70 9.33 14.69; Hf102 -0.44 14.31 14.86; Hf107 -0.43 10.95 15.15; O109 -1.48 8.86 15.62; O114 -1.66 12.75 15.52; O116 1.05 10.01 16.05; H119 0.39 13.18 17.91; O121 -3.70 8.85 16.77; Si126 -2.15 8.86 17.11; Cl127 0.20 14.44 17.74; Cl128 -1.43 7.33 18.22; Cl129 -1.57 10.66 17.96"}, "notes_on_the_results": {"doubts": ["At saddle 2 none of the step's own bonds is clearly forming or breaking: each is either well beyond a bond's length or little changed by the unstable mode, in which Cl127 moves most. So it's either a very loose saddle or that of another motion on the way, such as a group's turning. Values that rest on it are this path's, and a better path may lie lower.", "This path's product lies 0.6 eV above the lowest that was found in r²SCAN+rVV10, so the rise to it is this path's alone, and the step's may be far lower.", "The barrier counts from intermediate 2, in which a bond has already changed, and which lies 0.22 eV below the surface from which the reaction energy counts."]}, "run_times": ["search for the lowest product with the learned potential PET-MAD and D3(BJ), 2 runs (129 to 131 atoms): 264 to 437 s each on 16 vCPUs (AMD EPYC, Intel Xeon).", "first guesses at the step's saddles with the learned potential PET-MAD and D3(BJ), 2 runs (129 to 131 atoms): 643 to 1,027 s each on 16 vCPUs (AMD EPYC).", "relaxations with a learned potential, and not DFT, 2 runs (127 to 129 atoms): 21 to 50 s each on one shared H100.", "checks of the proposed structures with the learned potential PET-MAD and D3(BJ), 3 runs (129 to 131 atoms): 39 to 194 s each on 8 vCPUs (AMD EPYC, Intel Xeon).", "r²SCAN+rVV10 relaxation in VASP, with the learned potential PET-MAD choosing the steps (126 atoms): 1,140 s on 16 vCPUs (Intel Xeon).", "r²SCAN+rVV10 single point in VASP, after a rough start in RPBE, 19 runs (126 to 129 atoms): 310 to 698 s each on 32 vCPUs (AMD EPYC, Intel Xeon).", "r²SCAN+rVV10 relaxation of a molecule in VASP, with the learned potential PET-MAD choosing the steps, 2 runs (2 to 5 atoms): 75 to 163 s each on 8 vCPUs (AMD EPYC).", "r²SCAN+rVV10 single point of a molecule in VASP, after a rough start in RPBE, 2 runs (2 to 5 atoms): 91 to 114 s each on 8 vCPUs (AMD EPYC).", "r²SCAN+rVV10 relaxation in VASP, with the learned potential PET-MAD choosing the steps, 12 runs (127 to 129 atoms): 479 to 881 s each on 32 vCPUs (AMD EPYC, Intel Xeon).", "relaxations with the learned potential PET-MAD and D3(BJ), 2 runs (127 to 129 atoms): 56 to 59 s each on 16 vCPUs (AMD EPYC, Intel Xeon).", "search for the step's paths with the learned potential PET-MAD and D3(BJ) (129 atoms): 5,720 s on 16 vCPUs (AMD EPYC).", "searches for saddles and their ends with a learned potential, and not DFT, 3 runs (129 atoms): 16 to 392 s each on one shared H100.", "turning groups about their bonds, with no energies: 2 s on 4 vCPUs (AMD EPYC).", "r²SCAN+rVV10 search for saddles and their ends in VASP, with the learned potential PET-MAD choosing the steps (129 atoms): 43,155 s on 32 vCPUs (AMD EPYC).", "rev-vdW-DF2 single point in VASP, after a rough start in RPBE, 7 runs (127 to 129 atoms): 284 to 613 s each on 16 vCPUs (AMD EPYC, Intel Xeon).", "RPBE single point in VASP, after a rough start in RPBE, 7 runs (127 to 129 atoms): 226 to 704 s each on 16 vCPUs (AMD EPYC).", "HSE06-D3(BJ) single point in VASP, after a rough start in RPBE, 7 runs (127 to 129 atoms): 1,074 to 4,422 s each on 32 vCPUs (AMD EPYC, Intel Xeon).", "rev-vdW-DF2 single point of a molecule in VASP, after a rough start in RPBE (2 atoms): 36 s on 8 vCPUs (AMD EPYC).", "RPBE single point of a molecule in VASP, after a rough start in RPBE (2 atoms): 18 s on 8 vCPUs (AMD EPYC).", "HSE06-D3(BJ) single point of a molecule in VASP, after a rough start in RPBE (2 atoms): 33 s on 8 vCPUs (AMD EPYC).", "r²SCAN+rVV10 force constants by finite differences in VASP, 6 runs (127 to 129 atoms): 4,563 to 9,522 s each on 32 vCPUs (AMD EPYC, Intel Xeon).", "r²SCAN+rVV10 force constants by finite differences in VASP (2 atoms): 224 s on 8 vCPUs (AMD EPYC)."]}